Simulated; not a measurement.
{"formula": "Ba2ZnTeO6", "space_group": "Fm-3m", "property": "lattice thermal conductivity", "of": {"temperature_K": 300}, "method": {"name": "the phonons' Boltzmann equation with three-phonon, four-phonon and isotope scattering, and wave-like tunnelling between branches, on forces from r²SCAN", "program": "The DFT code, phono3py 4.13 and FourPhonon 1.3, with our own scripts for the force constants", "known_error": "In our test of r²SCAN near 300 K on 44 crystals that are bonded in three dimensions, it lay typically 13% above single crystals' measured values and 50% above polycrystals', and one in ten was off by a factor of 2."}, "notes": ["The crystal is taken as perfectly ordered, and any mixing of its elements on one kind of site, as in a solid solution, would usually lower the conductivity, and greatly if their masses differ widely.", "The conductivity is a mean over directions, for the perfect lattice as it is at 0 K, whether or not that survives to this temperature.", "The force constants were fitted to the forces in 52 randomly displaced supercells, with Born charges found by perturbation theory with r²SCAN.", "The strongest bonds set the cubic forces' share, which says little of a loosely held atom.", "The carriers' medians are weighted by the heat that each mode carries, and that of the free path needn't be the product of the other two. These medians follow whichever modes still carry the heat, so more scattering can raise them.", "Branches are counted from the lowest at each wavevector.", "The phonons' mesh has 729 wavevectors, and a listed mode's share of the heat is that of all its equivalent wavevectors together. The modes nearest Γ also stand for the longer waves that the mesh misses, so their shares, and those of the lowest frequencies, depend on the mesh.", "Tunnelling between branches is in the conductivity, and is left out of the shares of the heat and of the medians.", "The grains' walls are taken to scatter every phonon.", "Wavevectors q are in the reciprocal axes of the conventional cell.", "The values leave out spin–orbit coupling.", "The remaining notes are on the crystal's structure and ground state.", "The gap of an oxide of Zn, Cd, In or tetravalent Sn in r²SCAN is often half the real one."], "values": {"conductivity_W_per_m_K": 4.4, "isotopically_pure_conductivity_W_per_m_K": 4.5, "conductivity_in_100_nm_grains_W_per_m_K": 3.5, "frequency_below_which_heat_is_carried_in_100_nm_grains_cm-1": {"50%": 90, "90%": 432}, "percent_of_heat_by_the_lowest_three_branches_in_100_nm_grains": 56, "lattice_thermal_diffusivity_mm2_per_s": 1.8, "isochoric_heat_capacity_MJ_per_m3_K": 2.51, "heat_carriers": {"median_free_path_nm": 16, "median_speed_km_per_s": 3.0, "median_lifetime_ps": 5.3, "percent_of_heat_capacity_that_carries_half_the_heat": 1.6}, "frequency_below_which_heat_is_carried_cm-1": {"50%": 81, "90%": 373}, "percent_of_heat_by_frequency_cm-1": {"0 to 100": 61, "100 to 200": 25, "200 to 300": 3, "300 to 400": 1, "400 to 500": 2, "500 to 600": 7}, "percent_of_heat_by_branch": {"1": 16, "2": 24, "3": 25, "4": 1, "5": 1, "6": 3, "7 to 30": 30}, "modes_that_carry_the_most_heat": [{"branch": 3, "at": "q = (1/9, 1/9, 1/9)", "equivalent_wavevectors": 8, "frequency_cm-1": 47, "speed_km_per_s": 5.8, "lifetime_ps": 20, "percent_of_heat": 9.8}, {"branch": 3, "at": "q = (1/3, 1/9, 1/9)", "equivalent_wavevectors": 24, "frequency_cm-1": 81, "speed_km_per_s": 5.0, "lifetime_ps": 5.9, "percent_of_heat": 4.5}, {"branch": 1, "at": "q = (2/9, 0, 0)", "equivalent_wavevectors": 6, "frequency_cm-1": 33, "speed_km_per_s": 3.5, "lifetime_ps": 32, "percent_of_heat": 4.0}, {"branch": 2, "at": "q = (2/9, 0, 0)", "equivalent_wavevectors": 6, "frequency_cm-1": 33, "speed_km_per_s": 3.5, "lifetime_ps": 32, "percent_of_heat": 4.0}, {"branch": 2, "at": "q = (2/9, 2/9, 0)", "equivalent_wavevectors": 12, "frequency_cm-1": 46, "speed_km_per_s": 3.4, "lifetime_ps": 21, "percent_of_heat": 3.9}, {"branch": 3, "at": "q = (2/9, 2/9, 0)", "equivalent_wavevectors": 12, "frequency_cm-1": 72, "speed_km_per_s": 5.2, "lifetime_ps": 6.4, "percent_of_heat": 2.9}, {"branch": 2, "at": "q = (1/3, 1/9, 1/9)", "equivalent_wavevectors": 24, "frequency_cm-1": 49, "speed_km_per_s": 3.1, "lifetime_ps": 9.5, "percent_of_heat": 2.8}, {"branch": 3, "at": "q = (2/9, 2/9, 2/9)", "equivalent_wavevectors": 8, "frequency_cm-1": 90, "speed_km_per_s": 4.8, "lifetime_ps": 9.2, "percent_of_heat": 2.1}], "heat_capacity_weighted_anharmonic_linewidth_percent_of_frequency": 2.2, "cubic_forces_at_classical_thermal_displacements_percent_of_harmonic": 16, "four_phonon_percent_of_heat_carrying_phonons_scattering": 13, "tunnelling_percent_of_conductivity": 6}, "structure": {"cell": {"a": 8.148}, "sites": [["Ba", "8c", 0.25, 0.25, 0.25], ["Zn", "4a", 0, 0, 0], ["Te", "4b", 0.5, 0.5, 0.5], ["O", "24e", 0.2617, 0, 0]], "relaxed_in": "r²SCAN", "starting_structure": "a calculated one from the Materials Project"}, "ground_state": {"method": "r²SCAN", "program": "dft", "energy_above_hull_meV_per_atom": 0, "magnetic_order": "none"}, "notes_on_the_results": {"notes": ["The conductivity would be 18% higher without four-phonon scattering, and 1% higher in the relaxation-time approximation.", "Our own correction for the longest sound waves, which phono3py's mesh samples poorly, gives 11% of the conductivity.", "Tunnelling isn't calculated again for the mean values without four-phonon scattering, with one isotope of each element and in grains, but is held at 0.28 W/(m K).", "By the fitted force constants, the lowest optical mode at Γ is 126 cm⁻¹, with 100% of its kinetic energy on Ba; and the lowest mode of the waves that double the cell, at L, is 80 cm⁻¹, moving the atoms mostly across the wavevector, with 58% of its kinetic energy on Ba, 25% on Te and 17% on O.", "A separate calculation of its harmonic spectrum, by frozen waves, found no imaginary mode at its own wavevectors."]}, "run_times": {"this_property": ["Drawing of randomly displaced supercells: 1 s on 4 vCPUs (AMD EPYC).", "r²SCAN single point, 24 runs: from 7 s to 18 s (both of those: 50 atoms, 9 k-points) on 16 vCPUs, summing to 4.3 min.", "r²SCAN single point, 32 runs: from 15 s (30 atoms, 12 k-points) to 27 s (40 atoms, 12 k-points) on 4 vCPUs (AMD EPYC), summing to 10 min.", "r²SCAN DFPT permittivity and Born charges with their ground state (10 atoms, 5×5×5 k-mesh, further k-points of its own for the field's response): 29 s on 4 vCPUs (Intel Xeon 6975P-C).", "phono3py and FourPhonon, phonon Boltzmann transport with three-phonon scattering and randomly sampled four-phonon processes, after a fit of force constants to given forces (10 atoms, 729 three-phonon q-points): 52 s on 16 vCPUs (AMD EPYC).", "Together these used 2.1 vCPU-hours."]}}